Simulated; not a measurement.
{"formula": "Ni3VSe4", "space_group": "P-43m", "property": "relaxed structure and formation energy", "method": {"name": "r²SCAN", "program": "dft", "known_error": "On magnetic metals in our tests, it missed measured formation enthalpies by 0.08 eV per atom and volumes by 2% on average. Its competing phases and elements may have used any of our builds. Put on one zero, their energies agreed within 0.13 meV per atom in nine of ten, but about one magnetic run in fifty ended in another state."}, "notes": ["A learned potential took the relaxation's first steps, and DFT finished it. No distortion of lower symmetry was looked for, except any that an order of spins or orbitals brings, so the crystal may be unstable against one.", "The hull is built from a list of measured and predicted phases of these elements, in the same method. Most of those were relaxed by a learned potential and then loosely by DFT, which in a few left the potential's cell as it was.", "In our tests the cohesive energies of 22 transition metals missed by 0.4 eV per atom on average, and a compound carries its elements' errors in proportion.", "The states at the Fermi level are averaged over about 0.1 eV.", "The formation energy is relative to ferromagnetic fcc Ni, bcc V and trigonal Se.", "Our list of phases has no other structure of this formula, so none was compared.", "Without a U, r²SCAN can turn an insulating sulfide or selenide with moments into a metal, as r²SCAN did GaV₄S₈ in our tests, though most such metals had no gap in HSE06 either.", "r²SCAN can give a metal moments that are too large, or that the real one lacks, and can choose the wrong order."], "structure": {"cell": {"a": 5.433}, "sites": [["Ni", "3c", 0, 0.5, 0.5], ["V", "1b", 0.5, 0.5, 0.5], ["Se", "4e", 0.251, 0.251, 0.251]], "relaxed_in": "r²SCAN", "before_relaxation": {"source": "a calculated one from the Open Quantum Materials Database", "space_group": "P-43m", "cell": {"a": 5.44}, "sites": [["Ni", "3c", 0, 0.5, 0.5], ["V", "1b", 0.5, 0.5, 0.5], ["Se", "4e", 0.2501, 0.2501, 0.2501]]}}, "values": {"formation_energy_eV_per_atom": -0.531, "energy_above_hull_meV_per_atom": 9, "cohesive_energy_eV_per_atom": 4.12, "band_gap_eV": 0.0, "states_at_fermi_level_per_eV_per_atom": 0.35, "unenhanced_sommerfeld_coefficient_mJ_per_K2_per_mol_of_atoms": 0.82, "density_g_per_cm3": 5.62, "volume_Å3_per_atom": 20.05, "magnetic_order": "ferromagnetic", "kind_of_order_is_decided_in_this_method": true, "net_moment_μB_per_formula_unit": 2.91, "dimensions_of_bonding": 3, "is_polar": false, "nearest_neighbours_Å": {"V–Se": 2.34, "Ni–Se": 2.35}, "neighbours": {"Ni": "4 Se at 2.35 Å and 2 V at 2.72 Å [NiSe₄ tetrahedron]", "V": "4 Se at 2.34 Å and 6 Ni at 2.72 Å [VSe₄ tetrahedron]", "Se": "1 V at 2.34 Å and 3 Ni at 2.35 Å"}, "shortest_distances_of_other_pairs_Å": {"Ni–Ni": 3.84}, "lowest_mixture_of_other_formulas": [{"formula": "NiSe", "space_group": "P6_3/mmc", "share_of_atoms": 0.5, "formation_energy_eV_per_atom": -0.348, "structure_is_from": "the Materials Project"}, {"formula": "V3Se4", "space_group": "C2/m", "share_of_atoms": 0.292, "formation_energy_eV_per_atom": -1.047, "structure_is_from": "the Materials Project"}, {"formula": "Ni3Se2", "space_group": "R32", "share_of_atoms": 0.208, "formation_energy_eV_per_atom": -0.289, "structure_is_from": "the Materials Project"}], "energy_above_that_mixture_meV_per_atom": 9}, "notes_on_the_results": {"notes": ["Through its 4 Se, Ni shares edges with 2 V, and corners with 8 Ni (Ni–Se–Ni 110°). Through its 4 Se, V shares edges with 6 Ni.", "The relaxed crystal is itself among the listed phases, one from OQMD."]}, "run_times": {"relaxation_and_ground_state": ["The learned potential PET-OMat, first guess at the structure, which DFT may not use (8 atoms): 7 s on 4 vCPUs (AMD EPYC).", "r²SCAN single point, 8 runs (8 atoms): from 7 s (54 k-points, spin-polarised) to 45 s (864 k-points, spin-polarised) on 4 vCPUs (AMD EPYC), summing to 3.0 min.", "r²SCAN single point, 4 runs (16 atoms, spin-polarised): from 11 s (128 k-points, light settings) to 62 s (432 k-points) on 16 vCPUs (AMD EPYC), summing to 1.9 min.", "r²SCAN relaxation (8 atoms, 256 k-points, spin-polarised, 5 steps): 24 s on 4 vCPUs (AMD EPYC).", "r²SCAN relaxation (16 atoms, 128 k-points, spin-polarised, 5 steps): 34 s on 16 vCPUs (AMD EPYC).", "r²SCAN single point (16 atoms, 128 k-points, spin-polarised, light settings): 89 s on 16 vCPUs (AMD EPYC).", "r²SCAN single point with band energies (8 atoms, 864 k-points, bands at 68 k-points, spin-polarised): 20 s on 16 vCPUs (AMD EPYC).", "r²SCAN single point with band energies, 2 runs (8 atoms, 864 k-points, spin-polarised): 37 s (bands at 7 k-points) and 43 s (bands at 31 k-points) on 4 vCPUs (AMD EPYC).", "Together these used 88 vCPU-minutes."]}}